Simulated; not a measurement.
{"series": "Capture at the (0/-1) level of Ga_i in wurtzite GaN, alone and with a neighbouring defect", "what_changes": "the neighbour", "about": "These values are gathered from the members' own records, and the series may have further members that aren't given here. A pair of members is compared in the methods that have both. The methods disagree on it if two put it in opposite orders, each by more than any stated margin, and it's otherwise too close to tell if one is within that margin. Signs are counted likewise. A percentage is null where the mean size is within the margin. Agreement between methods doesn't show that they're right.", "quantities": [{"quantity": "the level above the valence band, in eV", "methods_and_checks": ["DFT, in supercells of 120 to 224 sites, with the screened hybrid HSE06, r²SCAN with 1/ε∞ of exact exchange (DD-r²SCAN), the middle-range hybrid HISS and plain r²SCAN. Each has its own band edges and its own curves, along the line between the two charges' minima. A small v is a vacancy. HSE06's levels passed their lab check, missing 55 measured ones, mostly in Si, Ge and GaN, by 0.13 eV on average (10% of the gap), while HISS's and r²SCAN's failed it. HSE06's differences within a host missed by 0.14 eV, nearly their own mean size, its only three in oxides were about 0.4 eV too shallow, and no gate oxide or silicon nitride was checked."], "members": [{"member": "B_Ga–Ga_i", "note": "It's outside the gap in r²SCAN."}, {"member": "Sc_Ga–Ga_i", "note": "0 is never the stable charge.", "HSE06": 2.79, "DD-r²SCAN": 3.04, "HISS": 3.21, "r²SCAN": 2.24}, {"member": "In_Ga–Ga_i", "note": "0 is never the stable charge. Its own record has further notes. It's outside the gap in r²SCAN.", "HSE06": 2.92, "DD-r²SCAN": 3.17, "HISS": 3.3, "r²SCAN": 2.39}]}, {"quantity": "the mean of the two charges' relaxation energies, in eV", "methods_and_checks": ["DFT, in supercells of 120 to 224 sites, with the screened hybrid HSE06, r²SCAN with 1/ε∞ of exact exchange (DD-r²SCAN), the middle-range hybrid HISS and plain r²SCAN. Each has its own band edges and its own curves, along the line between the two charges' minima. A small v is a vacancy. These missed their lab check: 20 in HSE06, mostly in GaN, were too large by 0.17 eV on average (53% of their mean), as an offset and not a factor, though changes within a host were good to 28%."], "members": [{"member": "B_Ga–Ga_i"}, {"member": "Sc_Ga–Ga_i", "note": "0 is never the stable charge.", "HSE06": 0.79, "DD-r²SCAN": 0.8, "r²SCAN": 0.72}, {"member": "In_Ga–Ga_i", "note": "0 is never the stable charge. Its own record has further notes.", "HSE06": 0.62, "DD-r²SCAN": 0.63, "HISS": 0.67, "r²SCAN": 0.56}]}, {"quantity": "the classical barrier to capturing an electron, in eV, where the level is in the gap and the curves give one under 2.5", "methods_and_checks": ["DFT, in supercells of 120 to 224 sites, with the screened hybrid HSE06, r²SCAN with 1/ε∞ of exact exchange (DD-r²SCAN), the middle-range hybrid HISS and plain r²SCAN. Each has its own band edges and its own curves, along the line between the two charges' minima. A small v is a vacancy. These missed their lab check: half of 16 in HSE06 were 0.12 to 2.3 eV where the measured activation energy is under 0.09, so a high one doesn't show that the real capture is slow."], "members": [{"member": "B_Ga–Ga_i"}, {"member": "Sc_Ga–Ga_i", "note": "0 is never the stable charge.", "HSE06": 0.05, "DD-r²SCAN": 0.01, "HISS": 0.0}, {"member": "In_Ga–Ga_i", "note": "0 is never the stable charge. Its own record has further notes.", "HSE06": 0.04, "DD-r²SCAN": 0.01, "HISS": 0.0}]}]}